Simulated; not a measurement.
{"formula": "MnMoO4", "space_group": "C2/m", "property": "relaxed structure and ground state", "method": {"name": "AM05", "program": "VASP 6.6.1", "in_general": "The crystal is relaxed with density functional theory in VASP, a plane-wave PAW code, using AM05, a GGA functional, with spin. DFT starts from a learned potential's guess (PET-MAD or PET-OMat) where that lies near the starting structure, and from the starting structure too where the guess goes far. A few collinear magnetic orders are tried wherever a moment survives, and the relaxation keeps the starting symmetry unless such an order lowers it. All this is at 0 K, for perfectly ordered crystals, without zero-point energy, spin–orbit coupling, a Hubbard U or long-range dispersion forces. VASP gives the energies, forces and stresses, and our own optimiser moves the atoms and the cell, with the stress corrected for the finite cutoff."}, "caution": "Some of these results are doubtful; see the notes after them.", "values": {"volume_Å3_per_atom": 13.93, "density_g_per_cm3": 4.27, "band_gap_eV": 1.11, "least_direct_gap_eV": 1.13, "magnetic_order": "antiferromagnetic", "net_spin_moment_μB_per_formula_unit": 0.0, "largest_atomic_spin_moment_μB": 3.89}, "structure": {"cell": {"a": 10.417, "b": 9.429, "c": 7.108, "beta": 106.69}, "sites": [["Mn", "4g", 0, 0.1851, 0], ["Mn", "4i", 0.2069, 0, 0.3639], ["Mo", "4h", 0, 0.2497, 0.5], ["Mo", "4i", 0.2694, 0, 0.9055], ["O", "4i", 0.1412, 0, 0.0377], ["O", "4i", 0.1998, 0, 0.6476], ["O", "8j", 0.0427, 0.1526, 0.3061], ["O", "8j", 0.1348, 0.3458, 0.029], ["O", "8j", 0.1402, 0.3552, 0.6073]], "relaxed_in": "AM05", "starting_structure": "a measured one from the Crystallography Open Database", "before_relaxation": {"space_group": "C2/m", "cell": {"a": 10.469, "b": 9.516, "c": 7.143, "beta": 106.28}, "sites": [["Mn", "4g", 0, 0.183, 0], ["Mn", "4i", 0.2047, 0, 0.3613], ["Mo", "4h", 0, 0.2516, 0.5], ["Mo", "4i", 0.2707, 0, 0.905], ["O", "4i", 0.1413, 0, 0.0365], ["O", "4i", 0.2029, 0, 0.6534], ["O", "8j", 0.0416, 0.1545, 0.3096], ["O", "8j", 0.1355, 0.3496, 0.0302], ["O", "8j", 0.1369, 0.3548, 0.6083]]}}, "measured": ["Measured at an unlisted temperature: a = 10.469 Å, b = 9.516 Å, c = 7.143 Å and β = 106.28° (Abrahams and Reddy, Journal of Chemical Physics 43, 2533, 1965; COD 1527061). The relaxed volume is 2.1% smaller. In the measured cell, the relaxed fractional coordinates put every atom within 0.05 Å of its measured place."], "notes_on_the_results": {"notes": ["Relaxed MnMoO₄: space group C2/m, 24 atoms in the primitive cell, 13.93 Å³ per atom, 4.27 g/cm³", "Neighbours: Mn1 and Mn2 have 6 O at 2.04 to 2.25 Å [MnO₆ octahedron, uneven bonds, angles 78 to 99°]. Mo1 and Mo2 have 4 O at 1.75 to 1.84 Å [MoO₄ tetrahedron, angles 105 to 119°]. O1 has 1 Mo at 1.84 Å and 3 Mn (1 at 2.22 and 2 at 2.25 Å). O2, O4 and O5 have 1 Mo at 1.75 to 1.77 Å and 1 Mn at 2.04 to 2.06 Å (Mo–O–Mn 155 to 166°). O3 has 1 Mo at 1.81 Å and 2 Mn at 2.11 and 2.18 Å. The shortest Mn–Mn distance is 3.34 Å and Mn–Mo 3.50 Å.", "Elemental O couldn't be calculated in AM05, so there is no formation energy.", "Magnetism: antiferromagnetic, with no net moment. Spins are parallel out to 3.49 Å, and opposed in all of the Mn2–Mn2 pairs at 5.08 Å and in none at 5.21 Å. The spins form (010) layers 1.2 to 1.7 Å apart, three up and three down. The moments within atomic spheres, whose radii are about 0.4 of each atom's shortest bond and so grow with it, are Mn1 ±3.89, Mn2 ±3.88 μB.", "This is the lowest state found from 14 collinear starts. On the structure relaxed from parallel spins, rougher runs with fewer k-points give the states these energies in meV per Mn, by the share of pairs that are opposed: half of Mn1–Mn2 at 3.35 Å, all of Mn2–Mn2 at 5.10 Å and none at 5.21 Å, −27; half of Mn1–Mn2 at 3.35 Å, half of Mn2–Mn2 at 5.10 Å and all at 5.21 Å, −26; this order (none of Mn1–Mn2 at 3.35 Å, all of Mn2–Mn2 at 5.10 Å and none at 5.21 Å), −26; all of Mn1–Mn2 at 3.35 Å, none of Mn2–Mn2 at 5.10 Å and all at 5.21 Å, −24; parallel, 0. With each relaxed and with the full k-points, this state lies 28 meV per Mn below parallel spins. The order that is lowest in the list has no final run to set against this one, so the pattern of the opposed spins is in doubt. The list leaves out further states, from −24 up.", "Band gap (AM05): 1.11 eV, indirect. The least direct gap is 1.13 eV. That is in the zone of the magnetic cell, which is twice as large as the crystal's primitive cell and folds its bands."], "on_the_method": {"caveats": ["The order that is lowest in the list has no final run to set against this one, so the pattern of the opposed spins is in doubt."]}}, "run_times": {"this_calculation": ["The learned potential PET-OMat, first guess at the structure, which DFT may not use (24 atoms): 8 s on 4 vCPUs (AMD EPYC).", "VASP, AM05 single point, 23 runs (spin-polarised): from 79 s (24 atoms, 30 k-points, light settings) to 23 min (48 atoms, 36 k-points) on 32 vCPUs, summing to 2.7 h.", "The learned potential PET-OMat, finite-difference Hessian to precondition DFT's relaxation, 3 runs: from 13 s (48 atoms) to 19 s (24 atoms) on 4 vCPUs, summing to 51 s.", "VASP, AM05 relaxation, 3 runs (spin-polarised): from 9.1 min (24 atoms, 18 k-points, 5 steps) to 42 min (48 atoms, 12 k-points, 5 steps) on 32 vCPUs, summing to 70 min.", "VASP, AM05 single point with band energies (48 atoms, 36 k-points, bands at 83 k-points, spin-polarised): 2.1 h on 32 vCPUs (AMD EPYC).", "Together these used 192 vCPU-hours."]}}